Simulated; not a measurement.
{"material": "amorphous Ge₂Ta₂O₉ on GaN", "family": "amorphous insulators on GaN and silicon carbide", "design": {"channel": "GaN", "host": "Ge", "guest": "Ta", "share": 0.5, "nitrogen": 0}, "what": "one periodic stack of amorphous Ge₂Ta₂O₉ and GaN(0001), with two interfaces", "formula": "Ga120Ta16Ge16H18N120O81", "method": "Quenched from the melt with the learned potential PET-MAD, and partly relaxed in r²SCAN with the channel's inner planes held. The barriers use this stack's line-up, HSE06 edges for the channel, and dielectric-dependent PBE0 edges for the vibrating glass. The channel is two mirrored halves, whose backs are capped with hydrogen and face each other across a gap.", "check_against_measurements": {"summary": "Barriers for holes were compared with 18 photoemission values from three groups, mostly of simple oxides on GaN. A change of insulator within one group's values was 0.63 eV off, against 1.03 eV for predicting no change, but among the metal oxides alone it was hardly better than predicting no change. Barriers for electrons failed the same check (1.6 eV off, no better than no change), and oxynitrides, the interface's own dipole and the other properties are unchecked.", "properties": {"barrier for holes": {"bar": "missed, with an error in a change of 0.63 eV, where 0.5 was allowed and predicting no change gives 1.03", "least_change_taken_as_resolved": "0.65 eV"}}, "failed": {"barrier for electrons": "an error in a change of 1.63 eV, against a bar of 0.50 and 1.60 for predicting no change"}}, "known_limit": "Against 12 measured cases on GaN and SiC, ten of this method's conduction edges were within about 0.8 eV, as often high as low. MgO's was about 3 eV too low, and that of an oxide of Al and Ti 1.5 eV too high. So a change in the barrier for electrons between insulators was no better than predicting none.", "caveats": ["By our own rule, a cell is partly crystallised if its cations' strongest Bragg peak is over half a perfect crystal's. Glassy ones have 0.15 to 0.4 of it, and some lie between.", "The hybrid's gaps of these glasses can miss those of real films by about 2 eV either way. Silica's is 9.9 eV against a measured 8.9 (Afanas'ev and Stesmans, 2000), and MgO's barriers on GaN are 2.3 eV for holes and 0.1 for electrons, against a measured 1.2 and 2.8 (Supardan and colleagues, 2019)."], "against_photoemission": "This very pair wasn't compared. In the check's Ta₂O₅ on GaN, the insulator's conduction edge over the channel's valence edge is 0.78 eV above one group's measured value, and the barrier for holes is 0.44 eV above one group's measured value. This design may miss by another amount.", "quench_ps": 13.8, "partly_crystallised": false, "strongest_bragg_peak_of_the_cations": 0.292, "barriers_ev": {"electrons": 1.59, "holes": 1.715}, "r2scan_gap_at_one_k_point_ev": 2.275, "largest_force_left_ev_angstrom": 0.074, "structure_from_learned_potential": {"lattice_angstrom": [[9.567, 5.524, 0.0], [-9.567, 5.524, 0.0], [0.0, 0.0, 47.503]], "sites_fractional": [["Ga", 0.9975, 0.4987, 0.5898], ["Ga", 0.1688, 0.8346, 0.5892], ["Ga", 0.0021, 0.0036, 0.588], ["Ga", 0.1696, 0.3375, 0.5919], ["Ga", 0.3344, 0.6665, 0.5932], ["Ga", 0.3377, 0.1709, 0.5906], ["Ga", 0.5063, 0.5091, 0.593], ["Ga", 0.6663, 0.8357, 0.5897], ["Ga", 0.4982, 0.9994, 0.5887], ["Ga", 0.67, 0.3347, 0.5898], ["Ga", 0.837, 0.6696, 0.5899], ["Ga", 0.8356, 0.1696, 0.5868], ["N", 0.1676, 0.6645, 0.5778], ["N", 0.3328, 0.0032, 0.576], ["N", 0.1718, 0.1722, 0.5776], ["N", 0.3377, 0.5028, 0.5781], ["N", 0.4971, 0.8311, 0.5774], ["N", 0.5053, 0.3411, 0.5783], ["N", 0.6713, 0.6717, 0.5771], ["N", 0.8324, 0.0012, 0.5756], ["N", 0.6669, 0.1674, 0.5759], ["N", 0.8328, 0.5002, 0.5762], ["N", 0.0033, 0.8364, 0.5765], ["N", 0.0038, 0.3349, 0.5761], ["Ga", 0.1675, 0.6659, 0.5364], ["Ga", 0.333, 0.0007, 0.5355], ["Ga", 0.1681, 0.1684, 0.5362], ["Ga", 0.3342, 0.5006, 0.537], ["Ga", 0.4989, 0.832, 0.5362], ["Ga", 0.5009, 0.3352, 0.5367], ["Ga", 0.6669, 0.6667, 0.5362], ["Ga", 0.8327, 0.9995, 0.5351], ["Ga", 0.6664, 0.1669, 0.5352], ["Ga", 0.8332, 0.4998, 0.5357], ["Ga", 0.0004, 0.8333, 0.5356], ["Ga", 0.0016, 0.334, 0.5355], ["N", 0.0, 0.5, 0.5225], ["N", 0.1667, 0.8333, 0.5225], ["N", 0.0, 0.0, 0.5225], ["N", 0.1667, 0.3333, 0.5225], ["N", 0.3333, 0.6667, 0.5225], ["N", 0.3333, 0.1667, 0.5225], ["N", 0.5, 0.5, 0.5225], ["N", 0.6667, 0.8333, 0.5225], ["N", 0.5, 0.0, 0.5225], ["N", 0.6667, 0.3333, 0.5225], ["N", 0.8333, 0.6667, 0.5225], ["N", 0.8333, 0.1667, 0.5225], ["Ga", 0.0, 0.5, 0.4813], ["Ga", 0.1667, 0.8333, 0.4813], ["Ga", 0.0, 0.0, 0.4813], ["Ga", 0.1667, 0.3333, 0.4813], ["Ga", 0.3333, 0.6667, 0.4813], ["Ga", 0.3333, 0.1667, 0.4813], ["Ga", 0.5, 0.5, 0.4813], ["Ga", 0.6667, 0.8333, 0.4813], ["Ga", 0.5, 0.0, 0.4813], ["Ga", 0.6667, 0.3333, 0.4813], ["Ga", 0.8333, 0.6667, 0.4813], ["Ga", 0.8333, 0.1667, 0.4813], ["N", 0.1667, 0.6667, 0.4678], ["N", 0.3333, 1.0, 0.4678], ["N", 0.1667, 0.1667, 0.4678], ["N", 0.3333, 0.5, 0.4678], ["N", 0.5, 0.8333, 0.4678], ["N", 0.5, 0.3333, 0.4678], ["N", 0.6667, 0.6667, 0.4678], ["N", 0.8333, 1.0, 0.4678], ["N", 0.6667, 0.1667, 0.4678], ["N", 0.8333, 0.5, 0.4678], ["N", 0.0, 0.8333, 0.4678], ["N", 1.0, 0.3333, 0.4678], ["Ga", 0.1667, 0.6667, 0.4266], ["Ga", 0.3333, 1.0, 0.4266], ["Ga", 0.1667, 0.1667, 0.4266], ["Ga", 0.3333, 0.5, 0.4266], ["Ga", 0.5, 0.8333, 0.4266], ["Ga", 0.5, 0.3333, 0.4266], ["Ga", 0.6667, 0.6667, 0.4266], ["Ga", 0.8333, 1.0, 0.4266], ["Ga", 0.6667, 0.1667, 0.4266], ["Ga", 0.8333, 0.5, 0.4266], ["Ga", 0.0, 0.8333, 0.4266], ["Ga", 1.0, 0.3333, 0.4266], ["N", 0.0, 0.5, 0.4131], ["N", 0.1667, 0.8333, 0.4131], ["N", 0.0, 0.0, 0.4131], ["N", 0.1667, 0.3333, 0.4131], ["N", 0.3333, 0.6667, 0.4131], ["N", 0.3333, 0.1667, 0.4131], ["N", 0.5, 0.5, 0.4131], ["N", 0.6667, 0.8333, 0.4131], ["N", 0.5, 0.0, 0.4131], ["N", 0.6667, 0.3333, 0.4131], ["N", 0.8333, 0.6667, 0.4131], ["N", 0.8333, 0.1667, 0.4131], ["Ga", 0.0, 0.5, 0.3719], ["Ga", 0.1667, 0.8333, 0.3719], ["Ga", 0.0, 0.0, 0.3719], ["Ga", 0.1667, 0.3333, 0.3719], ["Ga", 0.3333, 0.6667, 0.3719], ["Ga", 0.3333, 0.1667, 0.3719], ["Ga", 0.5, 0.5, 0.3719], ["Ga", 0.6667, 0.8333, 0.3719], ["Ga", 0.5, 0.0, 0.3719], ["Ga", 0.6667, 0.3333, 0.3719], ["Ga", 0.8333, 0.6667, 0.3719], ["Ga", 0.8333, 0.1667, 0.3719], ["N", 0.1667, 0.6667, 0.3585], ["N", 0.3333, 1.0, 0.3585], ["N", 0.1667, 0.1667, 0.3585], ["N", 0.3333, 0.5, 0.3585], ["N", 0.5, 0.8333, 0.3585], ["N", 0.5, 0.3333, 0.3585], ["N", 0.6667, 0.6667, 0.3585], ["N", 0.8333, 1.0, 0.3585], ["N", 0.6667, 0.1667, 0.3585], ["N", 0.8333, 0.5, 0.3585], ["N", 0.0, 0.8333, 0.3585], ["N", 1.0, 0.3333, 0.3585], ["H", 0.3333, 1.0, 0.337], ["H", 0.1667, 0.1667, 0.337], ["H", 0.3333, 0.5, 0.337], ["H", 0.5, 0.8333, 0.337], ["H", 0.6667, 0.6667, 0.337], ["H", 0.6667, 0.1667, 0.337], ["H", 0.8333, 0.5, 0.337], ["H", 0.0, 0.8333, 0.337], ["H", 1.0, 0.3333, 0.337], ["Ga", 0.9921, 0.4984, 0.0027], ["Ga", 0.1717, 0.8353, 0.9978], ["Ga", 0.0035, 0.9975, 0.9973], ["Ga", 0.1672, 0.3358, 0.0015], ["Ga", 0.3347, 0.6689, 0.0004], ["Ga", 0.3319, 0.17, 0.9995], ["Ga", 0.4985, 0.5023, 0.0013], ["Ga", 0.6685, 0.8357, 0.0014], ["Ga", 0.507, 0.0024, 0.9982], ["Ga", 0.6609, 0.3349, 0.9986], ["Ga", 0.8339, 0.6666, 0.0009], ["Ga", 0.8375, 0.1701, 0.0015], ["N", 0.1648, 0.667, 0.0128], ["N", 0.3385, 0.0025, 0.0117], ["N", 0.1632, 0.1666, 0.0133], ["N", 0.3322, 0.5028, 0.014], ["N", 0.5014, 0.8356, 0.0137], ["N", 0.4954, 0.3345, 0.0139], ["N", 0.6679, 0.6686, 0.0146], ["N", 0.8389, 0.0021, 0.0128], ["N", 0.6689, 0.1707, 0.0127], ["N", 0.8253, 0.498, 0.0144], ["N", 0.0042, 0.8324, 0.0127], ["N", 0.0006, 0.3349, 0.015], ["Ga", 0.1667, 0.6675, 0.0543], ["Ga", 0.3343, 0.0003, 0.0536], ["Ga", 0.1658, 0.1661, 0.0543], ["Ga", 0.3334, 0.5006, 0.0549], ["Ga", 0.5004, 0.8341, 0.0546], ["Ga", 0.4994, 0.3332, 0.0546], ["Ga", 0.667, 0.6668, 0.055], ["Ga", 0.8351, 0.0003, 0.0543], ["Ga", 0.6666, 0.1675, 0.0541], ["Ga", 0.8312, 0.4994, 0.055], ["Ga", 0.0011, 0.8336, 0.054], ["Ga", 0.0002, 0.3333, 0.0554], ["N", 0.0, 0.5, 0.0681], ["N", 0.1667, 0.8333, 0.0681], ["N", 0.0, 0.0, 0.0681], ["N", 0.1667, 0.3333, 0.0681], ["N", 0.3333, 0.6667, 0.0681], ["N", 0.3333, 0.1667, 0.0681], ["N", 0.5, 0.5, 0.0681], ["N", 0.6667, 0.8333, 0.0681], ["N", 0.5, 0.0, 0.0681], ["N", 0.6667, 0.3333, 0.0681], ["N", 0.8333, 0.6667, 0.0681], ["N", 0.8333, 0.1667, 0.0681], ["Ga", 0.0, 0.5, 0.1093], ["Ga", 0.1667, 0.8333, 0.1093], ["Ga", 0.0, 0.0, 0.1093], ["Ga", 0.1667, 0.3333, 0.1093], ["Ga", 0.3333, 0.6667, 0.1093], ["Ga", 0.3333, 0.1667, 0.1093], ["Ga", 0.5, 0.5, 0.1093], ["Ga", 0.6667, 0.8333, 0.1093], ["Ga", 0.5, 0.0, 0.1093], ["Ga", 0.6667, 0.3333, 0.1093], ["Ga", 0.8333, 0.6667, 0.1093], ["Ga", 0.8333, 0.1667, 0.1093], ["N", 0.1667, 0.6667, 0.1228], ["N", 0.3333, 1.0, 0.1228], ["N", 0.1667, 0.1667, 0.1228], ["N", 0.3333, 0.5, 0.1228], ["N", 0.5, 0.8333, 0.1228], ["N", 0.5, 0.3333, 0.1228], ["N", 0.6667, 0.6667, 0.1228], ["N", 0.8333, 1.0, 0.1228], ["N", 0.6667, 0.1667, 0.1228], ["N", 0.8333, 0.5, 0.1228], ["N", 0.0, 0.8333, 0.1228], ["N", 1.0, 0.3333, 0.1228], ["Ga", 0.1667, 0.6667, 0.164], ["Ga", 0.3333, 1.0, 0.164], ["Ga", 0.1667, 0.1667, 0.164], ["Ga", 0.3333, 0.5, 0.164], ["Ga", 0.5, 0.8333, 0.164], ["Ga", 0.5, 0.3333, 0.164], ["Ga", 0.6667, 0.6667, 0.164], ["Ga", 0.8333, 1.0, 0.164], ["Ga", 0.6667, 0.1667, 0.164], ["Ga", 0.8333, 0.5, 0.164], ["Ga", 0.0, 0.8333, 0.164], ["Ga", 1.0, 0.3333, 0.164], ["N", 0.0, 0.5, 0.1775], ["N", 0.1667, 0.8333, 0.1775], ["N", 0.0, 0.0, 0.1775], ["N", 0.1667, 0.3333, 0.1775], ["N", 0.3333, 0.6667, 0.1775], ["N", 0.3333, 0.1667, 0.1775], ["N", 0.5, 0.5, 0.1775], ["N", 0.6667, 0.8333, 0.1775], ["N", 0.5, 0.0, 0.1775], ["N", 0.6667, 0.3333, 0.1775], ["N", 0.8333, 0.6667, 0.1775], ["N", 0.8333, 0.1667, 0.1775], ["Ga", 0.0, 0.5, 0.2187], ["Ga", 0.1667, 0.8333, 0.2187], ["Ga", 0.0, 0.0, 0.2187], ["Ga", 0.1667, 0.3333, 0.2187], ["Ga", 0.3333, 0.6667, 0.2187], ["Ga", 0.3333, 0.1667, 0.2187], ["Ga", 0.5, 0.5, 0.2187], ["Ga", 0.6667, 0.8333, 0.2187], ["Ga", 0.5, 0.0, 0.2187], ["Ga", 0.6667, 0.3333, 0.2187], ["Ga", 0.8333, 0.6667, 0.2187], ["Ga", 0.8333, 0.1667, 0.2187], ["N", 0.1667, 0.6667, 0.2322], ["N", 0.3333, 1.0, 0.2322], ["N", 0.1667, 0.1667, 0.2322], ["N", 0.3333, 0.5, 0.2322], ["N", 0.5, 0.8333, 0.2322], ["N", 0.5, 0.3333, 0.2322], ["N", 0.6667, 0.6667, 0.2322], ["N", 0.8333, 1.0, 0.2322], ["N", 0.6667, 0.1667, 0.2322], ["N", 0.8333, 0.5, 0.2322], ["N", 0.0, 0.8333, 0.2322], ["N", 1.0, 0.3333, 0.2322], ["H", 0.3333, 1.0, 0.2536], ["H", 0.1667, 0.1667, 0.2536], ["H", 0.3333, 0.5, 0.2536], ["H", 0.5, 0.8333, 0.2536], ["H", 0.6667, 0.6667, 0.2536], ["H", 0.6667, 0.1667, 0.2536], ["H", 0.8333, 0.5, 0.2536], ["H", 0.0, 0.8333, 0.2536], ["H", 1.0, 0.3333, 0.2536], ["O", 0.8456, 0.6627, 0.8094], ["O", 0.58, 0.2808, 0.8807], ["Ge", 0.0441, 0.5812, 0.6924], ["Ge", 0.239, 0.4975, 0.6516], ["O", 0.2377, 0.4704, 0.7261], ["Ge", 0.0846, 0.0657, 0.8677], ["O", 0.3909, 0.1147, 0.9197], ["O", 0.847, 0.0227, 0.676], ["O", 0.9564, 0.905, 0.8468], ["O", 0.301, 0.4228, 0.8088], ["O", 0.8011, 0.2302, 0.8664], ["Ta", 0.2828, 0.0223, 0.7837], ["O", 0.9833, 0.278, 0.9099], ["O", 0.1127, 0.4951, 0.6741], ["O", 0.23, 0.5965, 0.7791], ["O", 0.9412, 0.4583, 0.9655], ["O", 0.1702, 0.3513, 0.6304], ["O", 0.3366, 0.7643, 0.7314], ["O", 0.5639, 0.6224, 0.8139], ["Ta", 0.657, 0.5209, 0.819], ["O", 0.2351, 0.9552, 0.7436], ["O", 0.0311, 0.9697, 0.9598], ["O", 0.1532, 0.3611, 0.963], ["O", 0.3487, 0.6536, 0.6326], ["O", 0.8466, 0.336, 0.6808], ["Ge", 0.8837, 0.7105, 0.66], ["O", 0.8113, 0.6556, 0.9621], ["Ge", 0.3115, 0.2889, 0.8264], ["Ge", 0.6095, 0.5735, 0.8868], ["Ta", 0.2629, 0.7368, 0.9309], ["O", 0.6025, 0.1048, 0.8237], ["O", 0.2116, 0.0138, 0.8545], ["O", 0.734, 0.0128, 0.9121], ["Ge", 0.2286, 0.881, 0.8703], ["O", 0.0324, 0.8754, 0.667], ["O", 0.437, 0.3454, 0.7345], ["O", 0.4515, 0.5596, 0.8753], ["O", 0.048, 0.5641, 0.7289], ["Ta", 0.3971, 0.6156, 0.7992], ["Ta", 0.6671, 0.6717, 0.9464], ["O", 0.7404, 0.099, 0.7187], ["O", 0.5029, 0.5374, 0.9633], ["O", 0.9346, 0.085, 0.8673], ["Ta", 0.6666, 0.2567, 0.8497], ["O", 0.4888, 0.3399, 0.8311], ["Ge", 0.8567, 0.1433, 0.8894], ["Ge", 0.8412, 0.0067, 0.64], ["O", 0.6785, 0.8644, 0.6287], ["O", 0.5675, 0.2746, 0.6827], ["Ge", 0.6853, 0.9885, 0.6895], ["O", 0.2031, 0.8507, 0.9575], ["Ge", 0.6972, 0.0871, 0.9411], ["O", 0.8682, 0.6494, 0.6264], ["O", 0.3781, 0.186, 0.6288], ["O", 0.9857, 0.0131, 0.6259], ["Ta", 0.5552, 0.6672, 0.6629], ["Ta", 0.4957, 0.1482, 0.6503], ["Ge", 0.2073, 0.5928, 0.7435], ["O", 0.4659, 0.1601, 0.7706], ["Ta", 0.0205, 0.3772, 0.9434], ["O", 0.3837, 0.7443, 0.9017], ["Ge", 0.4462, 0.7133, 0.8697], ["O", 0.4904, 0.0129, 0.6264], ["O", 0.5875, 0.4646, 0.9161], ["O", 0.0883, 0.8875, 0.792], ["O", 0.1959, 0.8198, 0.6267], ["O", 0.2933, 0.16, 0.9619], ["O", 0.1219, 0.5587, 0.9238], ["O", 0.6008, 0.3124, 0.9619], ["O", 0.8542, 0.1804, 0.9616], ["O", 0.3674, 0.5131, 0.6762], ["O", 0.2546, 0.16, 0.7998], ["Ge", 0.5561, 0.3267, 0.7571], ["O", 0.3522, 0.6779, 0.8363], ["O", 0.1969, 0.2385, 0.8542], ["O", 0.6335, 0.0959, 0.6706], ["O", 0.5478, 0.8226, 0.6825], ["O", 0.7069, 0.5769, 0.8588], ["O", 0.0991, 0.7366, 0.8502], ["O", 0.8396, 0.1668, 0.6276], ["O", 0.1165, 0.0538, 0.9045], ["O", 0.6789, 0.3004, 0.6298], ["O", 0.5905, 0.861, 0.8545], ["O", 0.7044, 0.2284, 0.9219], ["O", 0.6892, 0.725, 0.9076], ["O", 0.8984, 0.593, 0.6829], ["Ta", 0.6845, 0.2337, 0.7057], ["Ta", 0.426, 0.5048, 0.7256], ["O", 0.5766, 0.6076, 0.7019], ["O", 0.5083, 0.8223, 0.7947], ["O", 0.6238, 0.461, 0.7803], ["O", 0.3353, 0.6981, 0.9621], ["O", 0.7551, 0.4068, 0.8268], ["Ta", 0.4903, 0.9103, 0.8269], ["Ge", 0.1836, 0.8743, 0.659], ["Ge", 0.8396, 0.3186, 0.6441], ["O", 0.9724, 0.4604, 0.6275], ["O", 0.4988, 0.0633, 0.719], ["O", 0.332, 0.0102, 0.6761], ["O", 0.3395, 0.926, 0.806], ["O", 0.3924, 0.9144, 0.8612], ["O", 0.5392, 0.5596, 0.6305], ["Ta", 0.5601, 0.275, 0.9234], ["O", 0.6865, 0.8329, 0.9627], ["O", 0.543, 0.9985, 0.9596], ["O", 0.1977, 0.8513, 0.9068], ["Ta", 0.1886, 0.0123, 0.9372], ["Ta", 0.0052, 0.7999, 0.8258], ["Ta", 0.3262, 0.9145, 0.7163], ["O", 0.7505, 0.7418, 0.6668], ["O", 0.6964, 0.3429, 0.7367], ["O", 0.4652, 0.598, 0.7591], ["O", 0.1859, 0.764, 0.6873]]}, "structure_after_r2scan": {"lattice_angstrom": [[9.567, 5.524, 0.0], [-9.567, 5.524, 0.0], [0.0, 0.0, 47.503]], "sites_fractional": [["Ga", 0.9962, 0.4964, 0.5902], ["Ga", 0.1677, 0.8326, 0.5893], ["Ga", 0.0019, 0.0016, 0.5885], ["Ga", 0.1682, 0.3346, 0.5918], ["Ga", 0.3316, 0.6631, 0.5934], ["Ga", 0.3363, 0.1684, 0.5907], ["Ga", 0.5049, 0.5069, 0.5932], ["Ga", 0.6658, 0.8332, 0.59], ["Ga", 0.497, 0.9968, 0.589], ["Ga", 0.6684, 0.3319, 0.5903], ["Ga", 0.8357, 0.667, 0.5899], ["Ga", 0.8346, 0.1672, 0.5871], ["N", 0.1658, 0.6625, 0.5779], ["N", 0.332, 0.001, 0.5762], ["N", 0.1709, 0.1698, 0.5776], ["N", 0.3365, 0.5004, 0.5781], ["N", 0.4961, 0.8285, 0.5777], ["N", 0.5042, 0.3386, 0.5786], ["N", 0.6698, 0.669, 0.5773], ["N", 0.8325, 0.9997, 0.5759], ["N", 0.666, 0.1652, 0.5763], ["N", 0.8315, 0.4974, 0.5765], ["N", 0.002, 0.8342, 0.5767], ["N", 0.0024, 0.3328, 0.5763], ["Ga", 0.1672, 0.6656, 0.5365], ["Ga", 0.3329, 0.0005, 0.5356], ["Ga", 0.1679, 0.1681, 0.5363], ["Ga", 0.3341, 0.5004, 0.537], ["Ga", 0.4987, 0.8317, 0.5363], ["Ga", 0.5009, 0.335, 0.5368], ["Ga", 0.6667, 0.6664, 0.5363], ["Ga", 0.8328, 0.9995, 0.5352], ["Ga", 0.6663, 0.1667, 0.5354], ["Ga", 0.8331, 0.4995, 0.5358], ["Ga", 0.0002, 0.8332, 0.5357], ["Ga", 0.0014, 0.3339, 0.5356], ["N", 0.0, 0.5, 0.5225], ["N", 0.1667, 0.8333, 0.5225], ["N", 0.0, 0.0, 0.5225], ["N", 0.1667, 0.3333, 0.5225], ["N", 0.3333, 0.6667, 0.5225], ["N", 0.3333, 0.1667, 0.5225], ["N", 0.5, 0.5, 0.5225], ["N", 0.6667, 0.8333, 0.5225], ["N", 0.5, 0.0, 0.5225], ["N", 0.6667, 0.3333, 0.5225], ["N", 0.8333, 0.6667, 0.5225], ["N", 0.8333, 0.1667, 0.5225], ["Ga", 0.0, 0.5, 0.4813], ["Ga", 0.1667, 0.8333, 0.4813], ["Ga", 0.0, 0.0, 0.4813], ["Ga", 0.1667, 0.3333, 0.4813], ["Ga", 0.3333, 0.6667, 0.4813], ["Ga", 0.3333, 0.1667, 0.4813], ["Ga", 0.5, 0.5, 0.4813], ["Ga", 0.6667, 0.8333, 0.4813], ["Ga", 0.5, 0.0, 0.4813], ["Ga", 0.6667, 0.3333, 0.4813], ["Ga", 0.8333, 0.6667, 0.4813], ["Ga", 0.8333, 0.1667, 0.4813], ["N", 0.1667, 0.6667, 0.4678], ["N", 0.3333, 1.0, 0.4678], ["N", 0.1667, 0.1667, 0.4678], ["N", 0.3333, 0.5, 0.4678], ["N", 0.5, 0.8333, 0.4678], ["N", 0.5, 0.3333, 0.4678], ["N", 0.6667, 0.6667, 0.4678], ["N", 0.8333, 1.0, 0.4678], ["N", 0.6667, 0.1667, 0.4678], ["N", 0.8333, 0.5, 0.4678], ["N", 0.0, 0.8333, 0.4678], ["N", 1.0, 0.3333, 0.4678], ["Ga", 0.1667, 0.6667, 0.4266], ["Ga", 0.3333, 1.0, 0.4266], ["Ga", 0.1667, 0.1667, 0.4266], ["Ga", 0.3333, 0.5, 0.4266], ["Ga", 0.5, 0.8333, 0.4266], ["Ga", 0.5, 0.3333, 0.4266], ["Ga", 0.6667, 0.6667, 0.4266], ["Ga", 0.8333, 1.0, 0.4266], ["Ga", 0.6667, 0.1667, 0.4266], ["Ga", 0.8333, 0.5, 0.4266], ["Ga", 0.0, 0.8333, 0.4266], ["Ga", 1.0, 0.3333, 0.4266], ["N", 0.0, 0.5, 0.4131], ["N", 0.1667, 0.8333, 0.4131], ["N", 0.0, 0.0, 0.4131], ["N", 0.1667, 0.3333, 0.4131], ["N", 0.3333, 0.6667, 0.4131], ["N", 0.3333, 0.1667, 0.4131], ["N", 0.5, 0.5, 0.4131], ["N", 0.6667, 0.8333, 0.4131], ["N", 0.5, 0.0, 0.4131], ["N", 0.6667, 0.3333, 0.4131], ["N", 0.8333, 0.6667, 0.4131], ["N", 0.8333, 0.1667, 0.4131], ["Ga", 0.0, 0.5, 0.3719], ["Ga", 0.1667, 0.8333, 0.3719], ["Ga", 0.0, 0.0, 0.3719], ["Ga", 0.1667, 0.3333, 0.3719], ["Ga", 0.3333, 0.6667, 0.3719], ["Ga", 0.3333, 0.1667, 0.3719], ["Ga", 0.5, 0.5, 0.3719], ["Ga", 0.6667, 0.8333, 0.3719], ["Ga", 0.5, 0.0, 0.3719], ["Ga", 0.6667, 0.3333, 0.3719], ["Ga", 0.8333, 0.6667, 0.3719], ["Ga", 0.8333, 0.1667, 0.3719], ["N", 0.1667, 0.6667, 0.3585], ["N", 0.3333, 1.0, 0.3585], ["N", 0.1667, 0.1667, 0.3585], ["N", 0.3333, 0.5, 0.3585], ["N", 0.5, 0.8333, 0.3585], ["N", 0.5, 0.3333, 0.3585], ["N", 0.6667, 0.6667, 0.3585], ["N", 0.8333, 1.0, 0.3585], ["N", 0.6667, 0.1667, 0.3585], ["N", 0.8333, 0.5, 0.3585], ["N", 0.0, 0.8333, 0.3585], ["N", 1.0, 0.3333, 0.3585], ["H", 0.3333, 1.0, 0.337], ["H", 0.1667, 0.1667, 0.337], ["H", 0.3333, 0.5, 0.337], ["H", 0.5, 0.8333, 0.337], ["H", 0.6667, 0.6667, 0.337], ["H", 0.6667, 0.1667, 0.337], ["H", 0.8333, 0.5, 0.337], ["H", 0.0, 0.8333, 0.337], ["H", 1.0, 0.3333, 0.337], ["Ga", 0.9908, 0.4967, 0.0027], ["Ga", 0.1705, 0.8345, 0.9984], ["Ga", 0.0027, 0.9971, 0.998], ["Ga", 0.1658, 0.3351, 0.0012], ["Ga", 0.3339, 0.6681, 0.0006], ["Ga", 0.3313, 0.1694, 0.9995], ["Ga", 0.4981, 0.5019, 0.0013], ["Ga", 0.6677, 0.8346, 0.0012], ["Ga", 0.5062, 0.0013, 0.9982], ["Ga", 0.6602, 0.3337, 0.9986], ["Ga", 0.8334, 0.6661, 0.0012], ["Ga", 0.836, 0.1687, 0.0014], ["N", 0.1635, 0.6657, 0.0128], ["N", 0.3379, 0.0019, 0.0118], ["N", 0.1629, 0.1667, 0.0134], ["N", 0.3313, 0.5018, 0.0139], ["N", 0.5008, 0.8346, 0.0137], ["N", 0.4951, 0.3341, 0.0139], ["N", 0.6675, 0.6683, 0.0147], ["N", 0.8376, 0.0012, 0.0129], ["N", 0.668, 0.1696, 0.0128], ["N", 0.8246, 0.4973, 0.0145], ["N", 0.0037, 0.8319, 0.0131], ["N", 0.9994, 0.3336, 0.0151], ["Ga", 0.1664, 0.6673, 0.0544], ["Ga", 0.3344, 0.0004, 0.0536], ["Ga", 0.1658, 0.1663, 0.0543], ["Ga", 0.3331, 0.5003, 0.0549], ["Ga", 0.5004, 0.834, 0.0546], ["Ga", 0.4993, 0.3333, 0.0545], ["Ga", 0.6669, 0.6668, 0.0551], ["Ga", 0.8348, 0.0001, 0.0543], ["Ga", 0.6664, 0.1673, 0.0541], ["Ga", 0.831, 0.4993, 0.055], ["Ga", 0.0009, 0.8334, 0.0542], ["Ga", 0.0001, 0.333, 0.0554], ["N", 0.0, 0.5, 0.0681], ["N", 0.1667, 0.8333, 0.0681], ["N", 0.0, 0.0, 0.0681], ["N", 0.1667, 0.3333, 0.0681], ["N", 0.3333, 0.6667, 0.0681], ["N", 0.3333, 0.1667, 0.0681], ["N", 0.5, 0.5, 0.0681], ["N", 0.6667, 0.8333, 0.0681], ["N", 0.5, 0.0, 0.0681], ["N", 0.6667, 0.3333, 0.0681], ["N", 0.8333, 0.6667, 0.0681], ["N", 0.8333, 0.1667, 0.0681], ["Ga", 0.0, 0.5, 0.1093], ["Ga", 0.1667, 0.8333, 0.1093], ["Ga", 0.0, 0.0, 0.1093], ["Ga", 0.1667, 0.3333, 0.1093], ["Ga", 0.3333, 0.6667, 0.1093], ["Ga", 0.3333, 0.1667, 0.1093], ["Ga", 0.5, 0.5, 0.1093], ["Ga", 0.6667, 0.8333, 0.1093], ["Ga", 0.5, 0.0, 0.1093], ["Ga", 0.6667, 0.3333, 0.1093], ["Ga", 0.8333, 0.6667, 0.1093], ["Ga", 0.8333, 0.1667, 0.1093], ["N", 0.1667, 0.6667, 0.1228], ["N", 0.3333, 1.0, 0.1228], ["N", 0.1667, 0.1667, 0.1228], ["N", 0.3333, 0.5, 0.1228], ["N", 0.5, 0.8333, 0.1228], ["N", 0.5, 0.3333, 0.1228], ["N", 0.6667, 0.6667, 0.1228], ["N", 0.8333, 1.0, 0.1228], ["N", 0.6667, 0.1667, 0.1228], ["N", 0.8333, 0.5, 0.1228], ["N", 0.0, 0.8333, 0.1228], ["N", 1.0, 0.3333, 0.1228], ["Ga", 0.1667, 0.6667, 0.164], ["Ga", 0.3333, 1.0, 0.164], ["Ga", 0.1667, 0.1667, 0.164], ["Ga", 0.3333, 0.5, 0.164], ["Ga", 0.5, 0.8333, 0.164], ["Ga", 0.5, 0.3333, 0.164], ["Ga", 0.6667, 0.6667, 0.164], ["Ga", 0.8333, 1.0, 0.164], ["Ga", 0.6667, 0.1667, 0.164], ["Ga", 0.8333, 0.5, 0.164], ["Ga", 0.0, 0.8333, 0.164], ["Ga", 1.0, 0.3333, 0.164], ["N", 0.0, 0.5, 0.1775], ["N", 0.1667, 0.8333, 0.1775], ["N", 0.0, 0.0, 0.1775], ["N", 0.1667, 0.3333, 0.1775], ["N", 0.3333, 0.6667, 0.1775], ["N", 0.3333, 0.1667, 0.1775], ["N", 0.5, 0.5, 0.1775], ["N", 0.6667, 0.8333, 0.1775], ["N", 0.5, 0.0, 0.1775], ["N", 0.6667, 0.3333, 0.1775], ["N", 0.8333, 0.6667, 0.1775], ["N", 0.8333, 0.1667, 0.1775], ["Ga", 0.0, 0.5, 0.2187], ["Ga", 0.1667, 0.8333, 0.2187], ["Ga", 0.0, 0.0, 0.2187], ["Ga", 0.1667, 0.3333, 0.2187], ["Ga", 0.3333, 0.6667, 0.2187], ["Ga", 0.3333, 0.1667, 0.2187], ["Ga", 0.5, 0.5, 0.2187], ["Ga", 0.6667, 0.8333, 0.2187], ["Ga", 0.5, 0.0, 0.2187], ["Ga", 0.6667, 0.3333, 0.2187], ["Ga", 0.8333, 0.6667, 0.2187], ["Ga", 0.8333, 0.1667, 0.2187], ["N", 0.1667, 0.6667, 0.2322], ["N", 0.3333, 1.0, 0.2322], ["N", 0.1667, 0.1667, 0.2322], ["N", 0.3333, 0.5, 0.2322], ["N", 0.5, 0.8333, 0.2322], ["N", 0.5, 0.3333, 0.2322], ["N", 0.6667, 0.6667, 0.2322], ["N", 0.8333, 1.0, 0.2322], ["N", 0.6667, 0.1667, 0.2322], ["N", 0.8333, 0.5, 0.2322], ["N", 0.0, 0.8333, 0.2322], ["N", 1.0, 0.3333, 0.2322], ["H", 0.3333, 1.0, 0.2536], ["H", 0.1667, 0.1667, 0.2536], ["H", 0.3333, 0.5, 0.2536], ["H", 0.5, 0.8333, 0.2536], ["H", 0.6667, 0.6667, 0.2536], ["H", 0.6667, 0.1667, 0.2536], ["H", 0.8333, 0.5, 0.2536], ["H", 0.0, 0.8333, 0.2536], ["H", 1.0, 0.3333, 0.2536], ["O", 0.8383, 0.6629, 0.8093], ["O", 0.5711, 0.2765, 0.8816], ["Ge", 0.0428, 0.5735, 0.6924], ["Ge", 0.2314, 0.4874, 0.6514], ["O", 0.2297, 0.4607, 0.7274], ["Ge", 0.076, 0.0596, 0.869], ["O", 0.3843, 0.1056, 0.9205], ["O", 0.8399, 0.0128, 0.6762], ["O", 0.9313, 0.8892, 0.8528], ["O", 0.294, 0.411, 0.8121], ["O", 0.7717, 0.2107, 0.8657], ["Ta", 0.2661, 0.0067, 0.7847], ["O", 0.9678, 0.2782, 0.909], ["O", 0.1068, 0.4812, 0.6751], ["O", 0.2209, 0.582, 0.78], ["O", 0.9333, 0.4504, 0.9659], ["O", 0.164, 0.3408, 0.6303], ["O", 0.3258, 0.7569, 0.7326], ["O", 0.5545, 0.609, 0.8154], ["Ta", 0.6567, 0.5152, 0.8185], ["O", 0.219, 0.9421, 0.7447], ["O", 0.0279, 0.9667, 0.9607], ["O", 0.146, 0.357, 0.9628], ["O", 0.3331, 0.6446, 0.6326], ["O", 0.8375, 0.3148, 0.6812], ["Ge", 0.8762, 0.6973, 0.6606], ["O", 0.8117, 0.6548, 0.9624], ["Ge", 0.3122, 0.2789, 0.8284], ["Ge", 0.6107, 0.5694, 0.8871], ["Ta", 0.2607, 0.7346, 0.9312], ["O", 0.5808, 0.0938, 0.8233], ["O", 0.1841, 0.9873, 0.8533], ["O", 0.734, 0.0081, 0.9115], ["Ge", 0.212, 0.8627, 0.8705], ["O", 0.0212, 0.8626, 0.6689], ["O", 0.4191, 0.3199, 0.7369], ["O", 0.4516, 0.5552, 0.8764], ["O", 0.0416, 0.5554, 0.7291], ["Ta", 0.3869, 0.6014, 0.8007], ["Ta", 0.6679, 0.669, 0.9462], ["O", 0.7246, 0.0766, 0.7193], ["O", 0.504, 0.5365, 0.9634], ["O", 0.9469, 0.109, 0.8654], ["Ta", 0.6448, 0.2493, 0.8487], ["O", 0.4907, 0.3269, 0.8321], ["Ge", 0.8472, 0.1409, 0.8878], ["Ge", 0.8419, 0.0034, 0.6401], ["O", 0.6832, 0.8596, 0.6287], ["O", 0.5627, 0.2631, 0.6834], ["Ge", 0.6757, 0.9719, 0.6893], ["O", 0.2003, 0.8487, 0.9581], ["Ge", 0.6944, 0.08, 0.9406], ["O", 0.8581, 0.6428, 0.6267], ["O", 0.3729, 0.1798, 0.6292], ["O", 0.9892, 0.0124, 0.6267], ["Ta", 0.5464, 0.6455, 0.6655], ["Ta", 0.489, 0.1401, 0.6506], ["Ge", 0.1998, 0.584, 0.7443], ["O", 0.4558, 0.1411, 0.7732], ["Ta", 0.013, 0.373, 0.9431], ["O", 0.3789, 0.7378, 0.9019], ["Ge", 0.4413, 0.7054, 0.87], ["O", 0.4857, 0.0052, 0.6267], ["O", 0.5899, 0.4639, 0.9169], ["O", 0.0735, 0.892, 0.7962], ["O", 0.1852, 0.817, 0.6272], ["O", 0.2889, 0.1575, 0.9621], ["O", 0.1165, 0.5579, 0.9248], ["O", 0.5955, 0.3065, 0.9623], ["O", 0.8498, 0.1756, 0.9615], ["O", 0.3562, 0.4954, 0.6761], ["O", 0.2537, 0.1543, 0.8013], ["Ge", 0.5435, 0.3045, 0.7584], ["O", 0.3417, 0.6653, 0.8375], ["O", 0.2138, 0.2303, 0.8586], ["O", 0.6136, 0.074, 0.6723], ["O", 0.5414, 0.803, 0.6828], ["O", 0.7055, 0.5704, 0.8588], ["O", 0.0781, 0.7184, 0.8514], ["O", 0.8355, 0.1614, 0.6281], ["O", 0.1054, 0.0441, 0.9053], ["O", 0.6737, 0.2927, 0.6305], ["O", 0.5807, 0.857, 0.8551], ["O", 0.6962, 0.2203, 0.9221], ["O", 0.6927, 0.7233, 0.9073], ["O", 0.8935, 0.5759, 0.6819], ["Ta", 0.6755, 0.2164, 0.7065], ["Ta", 0.4118, 0.4818, 0.728], ["O", 0.562, 0.5818, 0.7042], ["O", 0.4982, 0.8073, 0.7959], ["O", 0.6137, 0.4445, 0.7807], ["O", 0.3312, 0.6937, 0.9624], ["O", 0.7537, 0.4021, 0.8274], ["Ta", 0.4765, 0.8999, 0.8268], ["Ge", 0.1752, 0.8694, 0.6597], ["Ge", 0.8363, 0.3134, 0.6445], ["O", 0.9689, 0.4562, 0.6281], ["O", 0.4859, 0.0544, 0.7208], ["O", 0.3227, 0.0053, 0.6769], ["O", 0.3185, 0.9021, 0.8057], ["O", 0.3779, 0.9054, 0.8611], ["O", 0.5319, 0.5512, 0.6312], ["Ta", 0.5533, 0.2682, 0.9236], ["O", 0.6853, 0.8299, 0.9626], ["O", 0.5414, 0.9922, 0.9598], ["O", 0.1881, 0.8429, 0.9071], ["Ta", 0.1835, 0.0071, 0.9378], ["Ta", 0.9895, 0.7973, 0.8295], ["Ta", 0.314, 0.9067, 0.7171], ["O", 0.7407, 0.7205, 0.6703], ["O", 0.6845, 0.3212, 0.7383], ["O", 0.4539, 0.5765, 0.7613], ["O", 0.1807, 0.7561, 0.6873]]}, "definitions": "The barrier for holes is the channel's valence edge less the insulator's, and that for electrons is the insulator's conduction edge less the channel's. By our own rule, the glass's valence edge passes over one filled level for every 20 anions, which in oxides usually puts it 0.2 to 0.7 eV under the highest, and with nitrogen can put it further. Its conduction edge passes over up to as many empty levels that are spread over fewer than ten atoms.", "run_times": ["r²SCAN and HSE06 on the channel's crystal (4 atoms): 11 s on 16 vCPUs (Intel Xeon).", "melt, quench and vibrations of the glass with PET-MAD, 6 runs (104 atoms): 2,083 to 2,254 s each on 4 vCPUs (AMD EPYC).", "r²SCAN relaxation of the glass in the DFT code, 6 runs (104 atoms): 156 to 1,776 s each on 16 vCPUs (AMD EPYC, Intel Xeon).", "levels of the glass in the DFT code, once with HSE06 and twice with dielectric-dependent PBE0, 6 runs (104 atoms): 282 to 1,200 s each on 16 vCPUs (AMD EPYC, Intel Xeon).", "melt and quench of the insulator on the channel with PET-MAD, 10 runs (281 atoms): 874 to 1,726 s each on 16 vCPUs (AMD EPYC, Intel Xeon).", "r²SCAN relaxation of the stack in the DFT code, 10 runs (371 atoms): 359 to 743 s each on 16 vCPUs (AMD EPYC, Intel Xeon)."]}